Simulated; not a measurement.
{"material": "a (111) superlattice of perovskite SrTiO₃ and SrSnO₃, with 2 and 2 planes of cations in turn, stress-free", "wanted": "its permittivity, soft modes and gap, as a capacitor's dielectric", "series": ["a (111) superlattice of perovskite SrTiO₃ and another oxide, with 2 and 2 planes of cations in turn, stress-free: that oxide changes", "a (111) superlattice of perovskite SrTiO₃ and SrSnO₃, stress-free: the number of planes of each changes"], "method": "Plane-wave PAW DFT in VASP 6.6.1 (a patched build, r10), at 0 K and without spin, in a neutral periodic cell, Sr₈Ti₄Sn₄O₂₄. It has a cutoff of 600 eV, mostly the GW potentials, a correction for Pulay stress, and 8 k-points, moved a quarter of a step off Γ. The learned potential PET-MAD searched for distortions from 34 shaken starts, and PBEsol relaxed its lowest 3 minima and went on from the lowest. Each functional relaxed the atoms and the lattice itself, and went on downhill wherever a vibration at Γ was unstable, alone or with a strain, whose stiffness was taken from the learned potential. So only distortions with this cell's period were tried. Force constants are by central differences: along all 117 directions in PBEsol, and along the soft and polar ones (24 in r²SCAN+rVV10 and 26 in the LDA) in the others, with PBEsol's between the rest. Optical permittivities and Born charges are by perturbation theory, which VASP doesn't have for meta-GGAs. So each permittivity that is labelled r²SCAN+rVV10 has that functional's structure and forces, but PBEsol's optical part and Born charges on that structure. For fields of 1 MV/cm, the atoms are relaxed at fixed strain under the field's forces on their zero-field Born charges, with the symmetry that the field leaves. Gaps are on a finer mesh through Γ. A hybrid's is for the r²SCAN+rVV10 structure, as PBEsol's gap there plus the hybrid's change from it on a coarse mesh. The dielectric-dependent hybrid is PBE0 with its share of exact exchange set to 1 over PBEsol's mean optical permittivity there.", "definitions": "Permittivities are relative and at fixed strain, for one domain with classical ions at 0 K, and have no part from moving walls, hopping defects or carriers. a, b and c are the conventional axes of the ideal perovskite structure, as this cell deforms them. Where it shears them, values along a, b and c are along the three perpendicular directions that lie nearest to them. A mean is a third of the trace. A numerical range is for every force constant being 0.1 eV/Å² stiffer or softer, and a permittivity is given as over a value where a direction that carries a dipole is too flat to resolve. The permittivity between two fields is the change in electric displacement over the change in field, each applied to the relaxed cell. An axis's soft mode is the lowest transverse vibration that gives at least a tenth of the ions' permittivity along it, or else the one that gives most. Where several give about a tenth, a slight change in the forces can change which that is. A negative frequency is an imaginary one. A polar distortion is one that allows a polarisation which the ions on their ideal sites wouldn't, and may be only a dopant's off-centring. Shifts are from the nearest ideal sites, less the anions' mean shift. Their polarisation has no part from the electrons, and includes that of the atoms that move around a dopant or vacancy, which isn't ferroelectricity. Space groups hold within 0.012 Å, and coordinations are Hoppe's effective ones. A cell's framework is the bonds of the cations on Ti's sites, up to 1.3 times each one's mean length. The cell counts as its phase while it keeps most of the ideal framework's bonds, gains few others, and keeps roughly its shape, so it may be tilted, distorted, or rebuilt around a dopant.", "known_errors": ["Against measurements, where the first method is judged by marks that were set beforehand. In these checks alone, a cell with any polar distortion counts as having a 1/ε of 0, since none of the measured crystals is ferroelectric.", "1/ε of titanates and KTaO₃ at room temperature, in r²SCAN+rVV10, PBEsol and the LDA: 5 values are off by a mean 46%, 61% and 32%, or with signs −43%, −61% and −12% (mark 20%). That misses. Scored again afterwards, with each polar cell's own permittivity: 5 values are off by a mean 36%, 42% and 32%, or with signs −33%, −41% and −12%.", "1/ε of rutile, titanates and BaZrO₃ under 50 K, in r²SCAN+rVV10, PBEsol and the LDA: 6 values are off by a mean 32%, 49% and 31%, or with signs −27%, −49% and −2.7% (mark 20%). That misses.", "1/ε between undoped oxides or their axes, in r²SCAN+rVV10, PBEsol and the LDA: 20 changes are off by 23%, 24% and 26% of their mean size (mark 50%); the sign is right in 20, 20 and 20 of 20 (mark 80%). That passes. Scored again afterwards, with each polar cell's own permittivity: 20 changes are off by 24%, 26% and 26% of their mean size; the sign is right in 20, 19 and 20 of 20.", "Whether a crystal, alloy or strained film is ferroelectric when cold, in r²SCAN+rVV10, PBEsol and the LDA: it's right in 17, 15 and 17 of 19 (mark 80%). That passes.", "SrTiO₃'s permittivity between ±1 MV/cm at room temperature, from a fit that is probably extrapolated, and which of two directions in rutile a field lowers more, in r²SCAN+rVV10, PBEsol and the LDA: 1 value is off by 39%, 54% and 17%, or with signs 39%, 54% and 17% (mark 30%); the sign is right in 1, 1 and 1 of 1 (mark 100%). That misses.", "Undoped oxides' soft modes at room temperature, in r²SCAN+rVV10, PBEsol and the LDA: 11 values are off by a mean 17%, 27% and 15%, or with signs −14%, −27% and −9% (mark 15%). That misses.", "Undoped oxides' lattice constants at room temperature, in r²SCAN+rVV10, PBEsol and the LDA: 12 values are off by a mean 0.2%, 0.3% and 1.2%, or with signs −0.2%, −0.3% and −1.2% (mark 0.5%). That passes.", "Undoped oxides' optical permittivity, which for the first method is PBEsol's on its structure, in r²SCAN+rVV10, PBEsol and the LDA: 7 values are off by a mean 15%, 16% and 15%, or with signs 15%, 16% and 15% (mark 10%). That misses.", "Undoped oxides' gaps, mostly optical ones, in HSE06, the dielectric-dependent hybrid, r²SCAN+rVV10, PBEsol and the LDA: 18 values are off by a mean 8%, 6%, 29%, 42% and 40%, or with signs −2.6%, 3.0%, −29%, −42% and −40% (mark 10%); 11 changes are off by 38%, 20%, 38%, 48% and 43% of their mean size (mark 50%); the sign is right in 10, 11, 10, 9 and 10 of 11 (mark 80%). That passes.", "No superlattice has a check against measurements.", "Undoped SrTiO₃ is slightly ferroelectric here in r²SCAN+rVV10 and PBEsol, but not in the LDA, so a change that undoes this can raise its permittivity. The real crystal isn't polar even when cold, because of its ions' quantum motion, which is left out here.", "A ferroelectric cell's permittivity is that of one frozen domain. So a dopant or strain that makes it more polar can lower it here, and yet raise it at room temperature, by bringing the Curie point nearer. No such permittivity has a check against measurements.", "A finer k-mesh moved a soft mode's force constant by up to 0.1 eV/Å² in rutile, anatase and SrTiO₃, which is about 3% of a permittivity of 100, and 30% of one of 1,000. Equivalent axes can differ by as much. Four cases were repeated whole on finer meshes, which moved their gaps by under 1%.", "In the first 63 repeats in Quantum ESPRESSO, with other potentials, PBEsol's 1/ε differed by a median 3%. Soft crystals differed more: KTaO₃'s permittivity was about 330 here and 2,500 there, and BaO's 109 and 75.", "The learned potential slightly favours polar forms. Of the first 135 cells that were searched again from another seed, two ended lower, by 1 and 4 meV per formula unit. "], "static_permittivity_normal_to_the_layers": {"r²SCAN+rVV10": 32.1, "PBEsol": 36.3, "LDA": 31.7}, "static_permittivity_along_a_b_c": {"r²SCAN+rVV10": [55.7, 55.7, 52.4], "PBEsol": [66.5, 66.5, 59.6], "LDA": [47.9, 47.9, 45.7]}, "mean_static_permittivity": {"r²SCAN+rVV10": 54.6, "PBEsol": 64.2, "LDA": 47.2}, "principal_static_permittivities": {"r²SCAN+rVV10": [31.9, 59.4, 72.5], "PBEsol": [36.0, 67.4, 89.1], "LDA": [31.3, 49.5, 60.8]}, "optical_permittivity_along_a_b_c": {"PBEsol on the r²SCAN+rVV10 structure": [5.12, 5.12, 5.09], "PBEsol": [5.13, 5.13, 5.1], "LDA": [5.09, 5.09, 5.05]}, "normal to the layers": {"static_permittivity's_numerical_range": {"r²SCAN+rVV10": [31.2, 33.3], "PBEsol": [35.0, 37.9], "LDA": [30.7, 32.9]}, "permittivity_between_fields_of_±1_MV_per_cm": {"r²SCAN+rVV10": 32.1, "PBEsol": 36.4, "LDA": 31.7}, "polarisation_gained_in_each_field_uC_per_cm2": {"r²SCAN+rVV10": [2.77, 2.74], "PBEsol": [3.16, 3.1], "LDA": [2.75, 2.69]}, "energy_stored_in_each_field_J_per_cm3": {"r²SCAN+rVV10": [1.39, 1.37], "PBEsol": [1.58, 1.55], "LDA": [1.39, 1.34]}}, "soft_mode_along_a_b_c_per_cm": {"r²SCAN+rVV10": [92, 92, 112], "PBEsol": [85, 85, 102], "LDA": [194, 194, 148]}, "its_share_of_the_ions'_permittivity": {"r²SCAN+rVV10": [0.14, 0.14, 0.1], "PBEsol": [0.14, 0.14, 0.11], "LDA": [0.16, 0.16, 0.11]}, "the_cell's_lowest_and_highest_optical_vibration_per_cm": {"PBEsol": [66, 772]}, "gap_eV": {"r²SCAN+rVV10": 3.15, "PBEsol": 2.77, "LDA": 2.82, "HSE06": 4.35, "dielectric-dependent hybrid": 4.58}, "dielectric-dependent_hybrid's_share_of_exact_exchange": 0.196, "space_group": {"r²SCAN+rVV10": "Pc, barely polar", "PBEsol": "Pc, barely polar", "LDA": "Pc, barely polar"}, "a_b_c_A": {"r²SCAN+rVV10": [3.972, 3.972, 3.957], "PBEsol": [3.971, 3.971, 3.959], "LDA": [3.934, 3.934, 3.921]}, "angles_deg": {"r²SCAN+rVV10": [89.9, 89.9, 89.7], "PBEsol": [89.8, 89.8, 89.7], "LDA": [89.8, 89.8, 89.7]}, "volume_per_formula_unit_A3": {"r²SCAN+rVV10": 62.44, "PBEsol": 62.41, "LDA": 60.7}, "mean_polar_shift_of_Ti_along_a_b_c_A": {"r²SCAN+rVV10": [0.003, 0.003, -0.01], "PBEsol": [0.001, 0.001, -0.005], "LDA": [0.003, 0.003, -0.01]}, "polarisation_of_the_ions'_shifts_by_formal_charges_uC_per_cm2": {"r²SCAN+rVV10": 0.2, "PBEsol": 0.7, "LDA": 0.1}, "mean_angle_at_the_anions_that_join_octahedra_deg": {"r²SCAN+rVV10": 164.5, "PBEsol": 162.5, "LDA": 162.1}, "what_explains_them_in_r²SCAN+rVV10": {"by_element": {"Sr": {"mean_bond_A": 2.719, "shortest_bond_A": 2.514, "coordination": 10.0, "largest_shift_A": 0.14, "mean_PBEsol_born_charge_along_a_b_c_e": [2.55, 2.55, 2.5]}, "Ti": {"mean_bond_A": 1.965, "shortest_bond_A": 1.943, "coordination": 6.0, "largest_shift_A": 0.02, "mean_PBEsol_born_charge_along_a_b_c_e": [6.43, 6.43, 6.42]}, "Sn": {"mean_bond_A": 2.039, "shortest_bond_A": 2.025, "coordination": 6.0, "largest_shift_A": 0.03, "mean_PBEsol_born_charge_along_a_b_c_e": [4.74, 4.74, 4.73]}, "O": {"largest_shift_A": 0.41, "mean_PBEsol_born_charge_along_a_b_c_e": [-2.71, -2.71, -2.69]}}, "framework's_bonds": {"ideal": 48, "lost": 0, "new": 0}, "valence_edge": {"over_the_mean_potential_at_the_oxygen_cores_eV": 121.97, "elements'_shares": {"O": 0.96}}, "conduction_edge": {"over_the_mean_potential_at_the_oxygen_cores_eV": 125.12, "elements'_shares": {"Ti": 0.87, "O": 0.08}}}, "changes": {"from": "perovskite SrTiO₃, stress-free", "1000 over the mean static permittivity": {"r²SCAN+rVV10": 16.8, "PBEsol": 12.5, "LDA": 19.7, "methods_agree_on_the_sign": "yes"}, "the gap, in eV": {"r²SCAN+rVV10": 0.77, "PBEsol": 0.65, "LDA": 0.84, "HSE06": 0.86, "dielectric-dependent hybrid": 1.16, "methods_agree_on_the_sign": "yes"}}, "r²SCAN+rVV10_structure": {"cell_A": [[3.961, -3.961, 0.0], [3.993, 3.993, 7.924], [-3.974, -3.974, 7.905]], "fractional_positions": {"Sr": "0.4901 0.0103 0.4962; 0.5104 0.2514 0.7463; 0.0099 0.0103 0.9962; 0.9896 0.2514 0.2463; 0.0118 0.4864 0.5063; 0.9881 0.7514 0.7513; 0.4882 0.4864 0.0063; 0.5119 0.7514 0.2513", "Ti": "0.9999 0.1265 0.6230; 0.0001 0.3730 0.8750; 0.5001 0.1265 0.1230; 0.4999 0.3730 0.3750", "Sn": "0.5001 0.6225 0.6274; 0.5001 0.8777 0.8748; 0.9999 0.6225 0.1274; 0.9999 0.8777 0.3748", "O": "0.0055 0.0332 0.4738; 0.2286 0.9844 0.7398; 0.9973 0.2306 0.7653; 0.7398 0.0001 0.7242; 0.4945 0.0332 0.9738; 0.2714 0.9844 0.2398; 0.7602 0.0001 0.2242; 0.5027 0.2306 0.2653; 0.2643 0.2539 0.5157; 0.7590 0.2656 0.5017; 0.4973 0.5188 0.4736; 0.2617 0.4721 0.7488; 0.7726 0.4890 0.7322; 0.5068 0.7150 0.7875; 0.2357 0.2539 0.0157; 0.0027 0.5188 0.9736; 0.2383 0.4721 0.2488; 0.9932 0.7150 0.2875; 0.2310 0.7580 0.5284; 0.7410 0.2656 0.0017; 0.7274 0.4890 0.2322; 0.7263 0.7799 0.5087; 0.2690 0.7580 0.0284; 0.7737 0.7799 0.0087"}}, "run_times": ["a search with the learned potential PET-MAD, 3 runs (20 to 40 atoms): 63 to 213 s each on 16 vCPUs (AMD EPYC, Intel Xeon).", "PBEsol relaxation in VASP, 4 runs (40 atoms): 332 to 666 s each on 32 vCPUs (AMD EPYC).", "PBEsol forces on displaced atoms in VASP, 7 runs (40 atoms): 1,087 to 3,505 s each on 32 vCPUs (AMD EPYC, Intel Xeon).", "r²SCAN+rVV10 relaxation in VASP, 2 runs (40 atoms): 1,028 to 1,852 s each on 32 vCPUs (AMD EPYC).", "PBEsol permittivity and Born charges by perturbation theory in VASP, 2 runs (40 atoms): 2,212 to 2,668 s each on 32 vCPUs (AMD EPYC).", "r²SCAN+rVV10 forces on displaced atoms in VASP, 6 runs (40 atoms): 764 to 1,778 s each on 32 vCPUs (AMD EPYC, Intel Xeon).", "r²SCAN+rVV10 relaxation under constant forces in VASP, 4 runs (40 atoms): 1,203 to 2,151 s each on 32 vCPUs (AMD EPYC, Intel Xeon).", "r²SCAN+rVV10 levels on a fine mesh in VASP (40 atoms): 917 s on 32 vCPUs (AMD EPYC).", "PBEsol relaxation under constant forces in VASP, 2 runs (40 atoms): 542 to 569 s each on 32 vCPUs (AMD EPYC).", "PBEsol levels on a fine mesh in VASP, 2 runs (40 atoms): 832 to 1,372 s each on 32 vCPUs (AMD EPYC).", "LDA relaxation in VASP (40 atoms): 506 s on 32 vCPUs (Intel Xeon).", "LDA forces on displaced atoms in VASP, 4 runs (40 atoms): 243 to 1,309 s each on 32 vCPUs (AMD EPYC).", "LDA permittivity and Born charges by perturbation theory in VASP (40 atoms): 2,499 s on 32 vCPUs (AMD EPYC).", "LDA relaxation under constant forces in VASP, 2 runs (40 atoms): 287 to 337 s each on 32 vCPUs (AMD EPYC).", "LDA levels on a fine mesh in VASP (40 atoms): 460 s on 32 vCPUs (Intel Xeon).", "HSE06 single point in VASP, 3 runs (20 to 40 atoms): 371 to 2,714 s each on 32 vCPUs (AMD EPYC, Intel Xeon).", "dielectric-dependent hybrid single point in VASP (40 atoms): 1,245 s on 32 vCPUs (AMD EPYC).", "PBEsol relaxation in VASP, 4 runs (20 atoms): 125 to 316 s each on 16 vCPUs (AMD EPYC, Intel Xeon).", "PBEsol forces on displaced atoms in VASP, 4 runs (20 atoms): 845 to 1,289 s each on 16 vCPUs (AMD EPYC).", "r²SCAN+rVV10 relaxation in VASP, 3 runs (20 atoms): 293 to 1,237 s each on 16 vCPUs (AMD EPYC).", "PBEsol permittivity and Born charges by perturbation theory in VASP, 2 runs (20 atoms): 1,308 to 2,349 s each on 16 vCPUs (AMD EPYC).", "r²SCAN+rVV10 forces on displaced atoms in VASP, 6 runs (20 atoms): 593 to 982 s each on 16 vCPUs (AMD EPYC).", "LDA relaxation in VASP, 2 runs (20 atoms): 261 to 856 s each on 16 vCPUs (AMD EPYC).", "LDA forces on displaced atoms in VASP, 4 runs (20 atoms): 135 to 669 s each on 16 vCPUs (AMD EPYC).", "PBEsol levels on a fine mesh in VASP, 2 runs (20 atoms): 176 to 277 s each on 16 vCPUs (AMD EPYC)."]}